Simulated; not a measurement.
{"formula": "RhIr2Zn3Ga3", "space_group": "P-62m", "property": "electric field gradients and quadrupole couplings", "method": {"name": "r²SCAN", "program": "dft", "known_error": "These runs use's own PAW data, which differ from the ground state's."}, "notes": ["The gradients are for atoms at rest. Vzz is the tensor's principal value of largest size. A coupling is the size of eQVzz/h, for the isotope's tabulated quadrupole moment Q (Stone, IAEA, INDC(NDS)-0833, 2021).", "Spin–orbit coupling is left out, which can move the gradients at and beside Ir. In our tests it moved some heavy elements' by next to nothing, and Bi's in Bi₂Se₃ by over half."], "caution": "Some of these results are doubtful; see the notes after them.", "values": {"sites": {"Rh": {"Vzz_1e21_V_per_m2": null}, "Ir": {"Vzz_1e21_V_per_m2": -8.51, "asymmetry": 0.0, "Vzz_axis": "along c", "isotope": "191Ir", "quadrupole_coupling_size_MHz": 168, "highest_NQR_line_MHz": 83.9}, "Zn": {"Vzz_1e21_V_per_m2": -4.97, "asymmetry": 0.29, "isotope": "67Zn", "quadrupole_coupling_size_MHz": 14.7, "highest_NQR_line_MHz": 4.33}, "Ga": {"Vzz_1e21_V_per_m2": 8.5, "asymmetry": 0.65, "isotope": "69Ga", "quadrupole_coupling_size_MHz": 35.2, "highest_NQR_line_MHz": 18.8}}}, "structure": {"cell": {"a": 7.108, "c": 2.975}, "sites": [["Rh", "1a", 0, 0, 0], ["Ir", "2d", "1/3", "2/3", 0.5], ["Zn", "3f", 0.3841, 0, 0], ["Ga", "3g", 0.7127, 0, 0.5]], "relaxed_in": "r²SCAN", "starting_structure": "a calculated one from the Alexandria database"}, "ground_state": {"method": "r²SCAN", "program": "dft", "energy_above_hull_meV_per_atom": 109, "magnetic_order": "none"}, "notes_on_the_results": {"notes": ["In 10²¹ V/m², Vzz comes out as −0.38 (asymmetry 0.00) at Rh. That isn't given as a value, since it changes much with the k-points.", "By Löwdin's projections in the DFT code, Ir's d orbitals hold 8.36 electrons, and dxy + dx²−y² − (dxz + dyz)/2 − dz² is +0.01, with z along the axis of Vzz. These counts move charge from anions to cations, so they compare only between sites with like neighbours, and to about 0.03 electron. A positive imbalance makes Vzz more positive, but uneven p orbitals, which aren't counted, often outweigh it.", "The gradient at Ir is less sure than the known error says.", "At Zn and Ga, a coarser mesh of k-points may change the gradient by up to a quarter, or by 0.04 × 10²¹ V/m² where it is small."]}, "run_times": {"this_property": ["r²SCAN single point with electric field gradients (9 atoms, 3,888 k-points): 2.2 min on 4 vCPUs (Intel Xeon).", "r²SCAN single point with electric field gradients on a coarser k-mesh as a check (9 atoms, 1,701 k-points): 71 s on 4 vCPUs (Intel Xeon).", "r²SCAN single point (9 atoms, 833 k-points): 32 s on 4 vCPUs (Intel Xeon).", "Together these used 16 vCPU-minutes."]}}